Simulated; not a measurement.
{"formula": "Cu2ZnSnSe3S", "space_group": "P1", "property": "point defect", "of": {"defect": "Mn on Sn's site"}, "method": {"name": "HSE06 supercell at one k-point, with the atoms held where r²SCAN left them after a search in PBEsol, and corrected for its size", "program": "VASP 6.6.1, with our DFT code for the band gap and the permittivities, and pydefect 0.10.1 for the correction", "known_error": "Twelve levels of V to Ni in five semiconductors, none an oxide or halide, lay 0.2 eV too near the valence band on average and up to 0.75."}, "notes": ["Charges from +3 to −3 were calculated, in a supercell of 48 atoms whose images lie 10.5 Å apart. There, at one mean-value k-point, away from Γ, VASP relaxed 35 defect structures with PBEsol, and then, with r²SCAN, the best at each charge that the defect held. A relaxation stops, often at its first step in the second functional, once it is predicted to gain under 4 meV more in the first or 8 meV in the second, and that gain is counted. One that runs out of steps may have up to 50 meV left. The size correction (after Kumagai and Oba) uses a static permittivity of 12.4 to 13.3 by axis, from our DFT code's perturbation theory with r²SCAN. That functional gives this crystal a direct gap of only 0.19 eV, so the permittivity is a rough one, from a coarse k-mesh that avoids the points of high symmetry.", "Where Mn has a partly filled d or f shell, its levels are less sure, since its structures and spins come from semilocal functionals, and a hybrid too can misplace such a shell.", "Only the nearest neighbours are listed, so longer bonds may be left out.", "The remaining notes are on the crystal's structure and ground state.", "r²SCAN puts Cu's and Ag's filled d levels too high, so such a compound's gap is typically 0.6 to 1.1 eV too narrow, and can close."], "caution": "Some of these results are doubtful; see the notes after them.", "values": {"host_band_gap_eV": 0.91, "stable_charges": [0, -1, -2], "transition_levels": [{"charges": "0/-1", "above_valence_band_eV": null, "below_conduction_band_eV": null}, {"charges": "-1/-2", "above_valence_band_eV": 0.6, "below_conduction_band_eV": 0.31}]}, "structure": {"cell": {"a": 5.625, "b": 5.627, "c": 6.872, "alpha": 114.05, "beta": 113.9, "gamma": 90.16}, "sites": [["Cu", "1a", 0, 0, 0], ["Cu", "1a", 0.2953, 0.7635, 0.5282], ["Zn", "1a", 0.5277, 0.4827, 0.0084], ["Sn", "1a", 0.7702, 0.2402, 0.5157], ["Se", "1a", 0.1623, 0.6411, 0.7755], ["Se", "1a", 0.3739, 0.373, 0.2542], ["Se", "1a", 0.9134, 0.8537, 0.2547], ["S", "1a", 0.6448, 0.1129, 0.7714]], "relaxed_in": "r²SCAN", "starting_structure": "a calculated one from the Materials Project"}, "ground_state": {"method": "r²SCAN", "program": "our DFT code", "energy_above_hull_meV_per_atom": 16, "magnetic_order": "none"}, "notes_on_the_results": {"notes": ["VASP then ran HSE06 on five of the defect's structures and on the perfect cell, with the atoms held. Those are the states that were stable in r²SCAN or might become so, with any other spin that lay lowest in PBEsol but that neither of the two could hold, and the hybrid hasn't tested any other charge. The valence-band top is the perfect cell's highest level, moved by r²SCAN's step from its k-point to the true top, and the gap of 0.9 eV is HSE06's by our DFT code. These values leave out spin–orbit coupling, which narrows the ground state's gap by 0.02 eV.", "A carrier is widely spread in the hybrid. In so small a cell its exchange with itself and the size correction then make its level too deep, so that isn't settled. In our tests such acceptors came out 0.15 to 0.35 eV deeper than measured.", "As the Fermi level rises through the gap, the defect's charge goes from 0 to −1, then −2. (0/−1) isn't settled, and came out 0.26 eV above the valence-band top and 0.65 eV below the conduction-band bottom. (−1/−2) lies 0.60 eV above the valence-band top and 0.31 eV below the conduction-band bottom. No positive state was found to be stable in the gap (though the crossing (+1/0) lies only 0.11 eV inside the valence band).", "Counting from the valence-band top, the study from r²SCAN's energies, in the same gap, has (0/−1) at 0.09 eV; (−1/−2) at 0.42 eV. Not all of that study's levels are settled.", "At a charge of 0, with three unpaired electrons and 75% of the atoms' spin on one Mn, it has 1 S at 2.35 Å and 3 Se at 2.49 Å, where Sn had 1 S at 2.48 Å and 3 Se at 2.57 Å. At a charge of −1, with four unpaired electrons and 86% of the atoms' spin on one Mn, it has 1 S at 2.37 Å and 3 Se at 2.51 Å, where Sn had 1 S at 2.48 Å and 3 Se at 2.57 Å. At a charge of −2, with five unpaired electrons and 97% of the atoms' spin on one Mn, it has 1 S at 2.40 Å and 3 Se at 2.54 Å, where Sn had 1 S at 2.48 Å and 3 Se at 2.57 Å.", "In HSE06 some of the charge is in a band at a charge of +3, so that state is left out.", "At a charge of 0 and −1 a carrier has a wide orbital, which in so small a cell gains up to 0.12 eV too much by exchange with itself, so it may be bound that much less."]}, "run_times": {"this_property": ["Our DFT code, r²SCAN single point (8 atoms, 4×4×4 k-mesh): 30 s on 4 vCPUs (Intel Xeon Platinum 8124M).", "Our DFT code, HSE06 single point with band energies, 2 runs (8 atoms, 100 k-points): 83 s (bands at 2 k-points) and 3.5 min (bands at 7 k-points) on 16 vCPUs.", "Our DFT code, HSE06 single point (8 atoms, 100 k-points): 2.8 min on 16 vCPUs (AMD EPYC).", "Our DFT code, r²SCAN single point with band energies (8 atoms, 5×5×5 k-mesh, bands at 4 k-points): 17 s on 4 vCPUs (Intel Xeon 6975P-C).", "Our DFT code, r²SCAN DFPT permittivity and Born charges with their ground state (8 atoms, 4×4×4 k-mesh): 10 min on 4 vCPUs (AMD EPYC 9R45).", "Our DFT code, r²SCAN DFPT Γ-point phonons with their ground state (8 atoms, 4×4×4 k-mesh): 4.3 min on 4 vCPUs (Intel Xeon 6975P-C).", "pydefect, finite-size charge corrections, 40 runs: 2 to 4 s each on 4 vCPUs, summing to 1.8 min.", "Its runs, timed or not, include those on the perfect crystal, and the semilocal search for the defect's structures."]}}